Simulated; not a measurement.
{"formula": "K3Sc2US6", "space_group": "C2/m", "property": "magnetic ground state among collinear orders", "method": {"name": "r²SCAN", "program": "dft", "known_error": "On compounds of Ce, Yb and the actinides in our tests, it told rightly whether a magnet has a net moment or is an antiferromagnet in 29 of 41, and gave moments to 30 of 43 that have no magnetic order. Its competing phases and elements may have used any of our builds. Put on one zero, their energies agreed within 0.13 meV per atom in nine of ten, but about one magnetic run in fifty ended in another state."}, "notes": ["The moments are spins alone, and a site's is that within a sphere whose radius is about 0.4 of its atom's shortest bond.", "The values with spin–orbit coupling rest on a further run, with no atom moved and the spins started along c. All the others leave it out. A small change in an actinide's spin doesn't show that the coupling matters little.", "A partly filled 5f shell has several states in r²SCAN, and a calculation can end in one that is up to 0.1 eV per atom above the lowest, with another gap and another ranking of the magnetic orders.", "The moments on uranium are the spins alone, without the orbital moment, which opposes the spin and is usually as large or larger. The real moments on uranium, and their order, may be quite different, or they may vanish.", "r²SCAN puts the filled 5f levels of uranium too high and the empty ones too low, so the real gap may be much wider than r²SCAN's."], "caution": "Some of these results are doubtful; see the notes after them.", "structure": {"cell": {"a": 6.829, "b": 11.827, "c": 7.648, "beta": 107.36}, "sites": [["K", "2a", 0, 0, 0], ["K", "4g", 0, 0.3357, 0], ["Sc", "4h", 0, 0.167, 0.5], ["U", "2d", 0, 0.5, 0.5], ["S", "4i", 0.2146, 0, 0.697], ["S", "8j", 0.2417, 0.3245, 0.6977]], "relaxed_in": "r²SCAN", "starting_structure": "a calculated one from the Alexandria database"}, "values": {"magnetic_order": "antiferromagnetic", "kind_of_order_is_decided_in_this_method": true, "net_moment_μB_per_formula_unit": 0.0, "site_moments_μB": {"U": [2.48, -2.48]}, "with_spin_orbit": {"sizes_of_spin_moments_μB": {"U": 2.33}}, "without_it_on_the_same_k_points": {"sizes_of_spin_moments_μB": {"U": 2.48}}, "list_of_orders": [{"order": "the ground state's order (spins opposed in 2/3 of the U–U pairs at 6.83 Å and none at 7.65 Å)", "energy_meV_per_magnetic_atom": -2.6}, {"order": "spins opposed in 2/3 of the U–U pairs at 6.83 Å and all at 7.65 Å", "energy_meV_per_magnetic_atom": -0.3}, {"order": "spins opposed in none of the U–U pairs at 6.83 Å and all at 7.65 Å", "energy_meV_per_magnetic_atom": -0.1}, {"order": "parallel spins", "energy_meV_per_magnetic_atom": 0}]}, "ground_state": {"method": "r²SCAN", "program": "dft", "energy_above_hull_meV_per_atom": 14}, "notes_on_the_results": {"notes": ["By their coarse meshes of k-points, the list's energies can be several meV off.", "Spins are opposed in 2/3 of the U–U pairs at 6.83 Å and in none at 7.65 Å. The spins form alternating (110) layers, 5.7 Å apart. With its spins parallel, the net moment is 3.00 μB per formula unit, which counts the spin outside the spheres too.", "This is the lowest state found from seven collinear starts. The list's distances and energies, per U, are from rougher runs with fewer k-points, on the structure relaxed from parallel spins. With the full k-points, and relaxed only where that promised a gain, this state lies 1.6 meV per U below parallel spins. Relaxing this order promised next to no gain, so its structure is the one to which the parallel start relaxed. The list leaves out the state without moments, which lies at +1634."]}}